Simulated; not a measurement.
{"property": "adsorption energy", "adsorbate": "TeEt2", "adsorbate_name": "diethyltellurium", "adsorbate_formula": "C4H10Te", "surface": "α-cristobalite SiO₂(101) with 4.9 single silanols per nm²", "series": ["Adsorption of compounds of Te on α-cristobalite SiO₂(101) with 4.9 single silanols per nm², changing the ligands", "Adsorption of TeEt2 on the metals, nitrides and oxides that meet in selective deposition, changing the surface"], "definition": "The energy of the slab with one adsorbate, less those of the relaxed clean slab and the free adsorbate, so that a negative one means binding. It has no zero-point, thermal or spin–orbit term.", "method": "Plane-wave PAW DFT, with a dipole correction and Gaussian smearing of 0.01 eV, extrapolated to none. r²SCAN+rVV10 relaxed the slabs at a cutoff of 570 eV with the Γ point. rev-vdW-DF2, RPBE-D3, HSE06-D3 and ωB97M-V are self-consistent single points on those structures, at 510 eV (570 for ωB97M-V). D3 is the dftd3 library's, with zero damping for RPBE and Becke–Johnson damping for HSE06. The free adsorbate is in a box, at Γ, relaxed from a conformer that the learned potential OrbMol chose. The DFT code's cutoffs are the middle of a smooth edge, and its single points have its search for lower electronic states. The slab's runs have no spin, and that with the adsorbate was tested for a magnetic state.", "slab": "The slab was cut from the bulk crystal, with two sheets of tetrahedra. Its lowest layers are held at the bulk's places, and their cut bonds are capped with H. Its top was annealed with the learned potential PET-MAD-S 1.6, and r²SCAN+rVV10 then chose among several forms. Its cell has 64 O, 32 Si and 16 H, and one adsorbate on one side, which is 0.61 per nm².", "search": "The learned potential PET-MAD with D3 and another learned potential proposed poses from 240 starts and 48 further moves. DFT took a few steps in 10 trials, and went on to relax 4. The search was for the whole molecule, and didn't look for its reactions, whose products may lie much lower. Starts were put in contact, so a barrier may lie between the gas and a structure here.", "known_errors": "Against 14 measured energies of small molecules on hydroxylated silica, r²SCAN+rVV10 failed our check. It missed them by 0.51 eV on average (95% of their mean), mostly binding too strongly, and changes between like cases by 0.30 eV (326%). The other methods' errors in the energies were 83% in rev-vdW-DF2, 78% in RPBE-D3, 101% in HSE06-D3 and 93% in ωB97M-V. All but one of those cases set a powder against the best site of a small patch of glass, which has deep hollows and strained Si. They leave out additions across a Si–O bond, by a rule made after the first results. On quartz, the one crystal, r²SCAN+rVV10's error was 5%. None of those adsorbates had Te. In 76 adsorptions of molecules on silicon and, less often, its oxide and nitride, mostly weak ones, the mean differences from our values corrected to CCSD(T) were 8% (0.05 eV) for r²SCAN+rVV10, 10% for rev-vdW-DF2, 12% for ωB97M-V, 15% for RPBE-D3 and 17% for HSE06-D3. In 70 random cases, two searches that were at least as thorough as this one differed by over 0.05 eV in five (by up to 1.2 eV, or about 50%), and in a sixth only one of them found a minimum with the molecule whole. So a lower structure is missed in a few per cent or more. In 25 cases, 1.3 to 2 times the area moved the energy by 0.02 eV on average (1%), and 0.19 at most. In 27 cases on nine crystalline faces, a slab half as thick again moved it by 0.01 eV on average (1%) and 0.08 at most, but on rutile TiO₂(110) the thickness moved it by up to 0.3 eV (12%).", "adsorption_energy_eV": {"r²SCAN+rVV10": -0.73, "rev-vdW-DF2": -0.67, "RPBE-D3": -0.69, "HSE06-D3": -0.82, "ωB97M-V": -0.7}, "agreement": "The 5 functionals agree on the sign. They span 0.15 eV, or 21% of r²SCAN+rVV10's value.", "log10_of_the_desorption_rate_per_s": {"about": "Only an estimate, which takes the binding energy for the barrier. Its prefactor of 1e16 per second is assumed, and could be off by two or three powers of ten. Each 0.1 eV of error in the energy is about another, and r²SCAN+rVV10 mostly binds too strongly, so the true rate is probably higher, and may lie outside the range. A reaction may come first.", "150 °C": {"r²SCAN+rVV10": 7, "range_over_the_functionals": [6, 8]}, "300 °C": {"r²SCAN+rVV10": 10, "range_over_the_functionals": [9, 10]}}, "in_r²SCAN+rVV10": {"geometry": {"about": "A bond here is a distance within 0.4 Å of the sum of two covalent radii, or 0.3 Å with H.", "binding": "No atom of it is within bonding distance of the surface, and it has no ordinary hydrogen bond.", "pair_that_comes_nearest_to_a_bond_ang": {"adsorbate Te to surface H": 2.48}, "height_of_its_lowest_C_over_the_outermost_O_ang": 1.34, "largest_move_in_the_slab_but_for_H_ang": {"O": 0.35}, "shortest_distance_to_its_periodic_images_ang": 7.43}, "parts_of_the_energy_eV": {"straining_the_slab": 0.11, "straining_the_adsorbate": 0.03, "joining_the_two_in_those_shapes": -0.87}, "rVV10's_term_within_the_whole_eV": -0.33, "bader_charges_e": {"net_on_the_adsorbate's_atoms": 0.09}, "dipole_of_the_free_adsorbate_debye": 1.59, "shift_of_the_vacuum_level_on_adsorption_eV": -0.09, "structure": {"about": "In Å, from the slab's nearest atom, with z along the outward normal.", "cell_ang": [[12.857, 0.0, 0.0], [-2.052, 12.692, 0.0], [0.0, 0.0, 29.0]], "adsorbate": ["Te -1.31 -0.78 1.96", "C -4.18 0.33 1.46", "C -2.73 0.66 1.19", "H -4.46 -0.63 1.02", "H -4.38 0.27 2.53", "H -4.82 1.09 1.03", "H -2.43 1.60 1.67", "H -2.52 0.75 0.13", "C -3.07 -3.33 1.73", "C -2.10 -2.50 0.91", "H -3.39 -4.20 1.16", "H -2.60 -3.70 2.65", "H -3.95 -2.75 2.02", "H -2.55 -2.10 0.00", "H -1.22 -3.08 0.62"], "nearest_atoms_of_the_slab": ["H 0.00 0.00 0.00", "H -5.26 -3.54 -0.38", "H -4.14 -6.00 -0.46", "O -3.92 -0.88 -1.79", "O -2.75 1.46 -2.37", "O -5.49 -2.60 -0.46", "O -1.83 -5.79 -0.46", "O -0.22 -4.07 -1.79", "H -2.39 3.51 -0.48", "O 0.33 0.44 -0.82", "O -3.31 3.52 -0.79", "Si -2.88 -0.11 -2.76", "O -2.81 -4.20 -2.23", "O -5.04 -5.94 -0.81", "O -1.42 -0.74 -2.55", "Si -1.49 -5.06 -1.88", "Si -5.20 -1.88 -1.88", "Si -3.56 2.85 -2.26", "H -1.47 -6.67 -0.32", "H 0.27 2.86 -0.33", "Si 0.11 -0.32 -2.24", "O -0.14 3.72 -0.47", "O -5.11 2.50 -2.48", "O -6.51 -1.00 -2.23", "O 0.94 -1.71 -2.31"]}}, "orbital_levels_from_the_vacuum_eV": {"about": "A thin slab's edges differ from a thick crystal's, and may be those of either face. An empty level within 1.2 eV of the vacuum is left out.", "r²SCAN+rVV10": {"clean_slab_over_the_whole_zone": {"highest_filled": -8.31, "lowest_empty": -1.59}, "free_adsorbate": {"highest_filled": -4.81}, "with_the_adsorbate_on_the_mesh": {"highest_filled": -5.58, "lowest_empty": -1.5, "shares_of_those_on_the_adsorbate": [0.82, 0.09]}}, "HSE06": {"clean_slab_over_the_whole_zone": {"highest_filled": -9.17, "lowest_empty": -1.4}, "free_adsorbate": {"highest_filled": -5.26}, "with_the_adsorbate_on_the_mesh": {"highest_filled": -5.99, "lowest_empty": -1.28, "shares_of_those_on_the_adsorbate": [0.82, 0.13]}}}, "runs_below": "They are those on the slab with its adsorbate, and any that ran out of memory. The references' had like inputs, and are left out with their warnings. The first steps were stopped after six on purpose, which the DFT code can call a failure.", "run_times": ["relaxations with a learned potential, and not DFT (127 atoms): 46 s on one shared H100.", "search for poses with the learned potential PET-MAD-S 1.6.0 and D3 (127 atoms): 2,391 s on 16 vCPUs (AMD EPYC).", "r²SCAN+rVV10 first steps from several poses in the DFT code, 3 runs (127 atoms): 221 to 435 s each on 8 vCPUs (AMD EPYC).", "r²SCAN+rVV10 relaxation, 4 runs (127 atoms): 41 to 169 s each on 8 vCPUs (AMD EPYC).", "r²SCAN+rVV10 single point, 2 runs (127 atoms): 170 to 240 s each on 8 vCPUs (AMD EPYC).", "rev-vdW-DF2 and RPBE single points (127 atoms): 57 s on 8 vCPUs (AMD EPYC).", "HSE06 single point (127 atoms): 13 s on one H200.", "ωB97M-V single point (127 atoms): 19 s on one H200."]}